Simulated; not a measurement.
{"material": "HfO2 with Ti on 6.25% of the cation sites, as a (111) film at 0% biaxial strain", "series": ["Fluorite oxides with 2 Ti on cation sites, in a cell of 32 formula units, as a (111) film at 0% strain: the host changes", "HfO2 with 2 X on cation sites, in a cell of 32 formula units, as a (111) film at 0% strain: the element X changes", "HfO2 with n Ti on cation sites, in a cell of 32 formula units, as a (111) film at 0% strain: the number n changes", "HfO2 with 2 Ti on cation sites, in a cell of 32 formula units, as a (111) film: the strain changes"], "method": "Plane-wave PAW DFT in our DFT code, with static nuclei, in a neutral periodic cell of 32 formula units, Hf30Ti2O64. Structures were searched with the learned potential PET-MAD, which also proposed the steps, and relaxed on r²SCAN+rVV10's forces at the k-point (¼, ¼, ¼). Values in r²SCAN, PBEsol and LDA are each relaxed again in that functional, on its own lattice, and HSE06's are single points on the r²SCAN+rVV10 structures. Energies, gaps and charges are taken on four k-points that include Γ, after a search for lower electronic states, which also tries spin in the main method, and in the others if the gap is narrow. A gap is between the last filled and the first empty level there, a defect's included. The smooth cutoff is centred at 570 eV, or 510 eV in HSE06. The film is a bulk cell with no surfaces, whose plane is held at this strain from the same composition's stress-free polar phase (positive is tensile). It can stretch and shear out of that plane. The polar phase's long axis is a, its polar and spacer layers alternate along b, and its polar axis is c. Space groups are those of the pure oxides. Each phase was tested for a plateau by relaxing its atoms further, towards 0.001 eV/Å, and then its cell if they moved, and any fall of over 0.5 meV per formula unit was kept. The cations are in one fixed quasi-random arrangement. Coordinations are Hoppe's effective ones, with their weighted bond lengths. The search for the tetragonal phase leans against forms in which Hf and Zr lose their eighth bond, and of two searches for a sevenfold phase, one that keeps it whole is preferred to one that half collapses. Each rival phase is clamped to the same plane, in the lowest of the orientations that fit it best. The polar phase has the film's named orientation, and is listed again in its own lowest one, which is the fair match for its rivals. Lattices are in the first one's axes. The orientations that are tried follow the pure phase's shape and symmetry, so with dopants or vacancies an untried one can lie lower. The other methods keep the main one's orientations, which needn't be their lowest, as the functionals differ in how far they favour a denser one. A phase that wasn't found may last in an orientation that fits less well. Two cells' levels are lined up by the mean electrostatic potential at their O atoms. There is no vibrational, surface or interface energy.", "known_errors": ["The checks against measurements give mean differences, for r²SCAN+rVV10 unless another method is named. Our marks were set beforehand. A value's is in brackets, and changes between compositions or stresses have to be within 50% of their size, with 80% going the right way.", "The polar phase's lattice constants, against measured ones of HfO2 with Ce, Y or Zr and of ZrO2: 0.6% off on 16 values (mark 1%). This met our marks.", "The HSE06 gap, against a film of Hf0.5Zr0.5O2: 6% too high on 1 value (mark 10%). This met our marks.", "The tetragonal phase's energy over the monoclinic's at 0 K, against the heats of that change in hot HfO2 and ZrO2: 28% too high on 2 values (mark 30%); the change is 98% off. This missed our marks.", "Whether the dopants with which one lab found a high remanent polarisation (Y, La, Sr, Ba, Nd, Sm and Er) favour polar over monoclinic HfO2, at 6.25%, more than those with a low one (Al, Ga, In, Mg, Co and Ni): 42 of 42 pairs go the right way. This met our marks. The order within either group wasn't tested.", "Which way HfO2's phases move with more Y, Sr, Ba, Mg or Ce, against experiment: 5 of 6 go the right way. This met our marks. The wrong one is Mg's.", "Other dopants weren't checked, nor the effects of vacancies or strain.", "VASP's r²SCAN+rVV10 differs by 6% on 23 energies (of 36 meV per formula unit on average).", "In undoped crystals, on 33 energies (of 47 meV per formula unit on average), the differences from the RPA are 6% for r²SCAN+rVV10, 33% for r²SCAN, 13% for PBEsol, 35% for LDA and 50% for HSE06.", "A doped cell's stress-free phases are searched twice, the second time harder. So a lower form may remain.", "Another quasi-random arrangement of the dopants changed 84 energies between phases by 24% on average, and 28 meV per formula unit at most."], "doubts": ["Some of these results are doubtful; see the notes after them."], "energy_over_the_polar_phase_meV_per_formula_unit": {"monoclinic (P2₁/c)": {"r²SCAN+rVV10": 29.6, "r²SCAN": 7.1, "PBEsol": 20.4, "LDA": 44.3, "HSE06": -9.7, "methods_agree_on_the_sign": "no"}, "antipolar orthorhombic (Pbca)": {"r²SCAN+rVV10": -16.4, "r²SCAN": -11.4, "PBEsol": -13.7, "LDA": -16.4, "HSE06": -10.4, "methods_agree_on_the_sign": "yes"}, "tetragonal (P4₂/nmc)": {"r²SCAN+rVV10": 58.2, "r²SCAN": 53.4, "PBEsol": 52.5, "LDA": 55.7, "HSE06": 45.1, "methods_agree_on_the_sign": "yes"}, "best-oriented polar": {"r²SCAN+rVV10": 0.0, "r²SCAN": 0.0, "PBEsol": 0.0, "LDA": 0.0, "HSE06": 0.0, "methods_agree_on_the_sign": "too close to tell"}}, "lowest_of_these": {"r²SCAN+rVV10": "antipolar", "r²SCAN": "antipolar", "PBEsol": "antipolar", "LDA": "antipolar", "HSE06": "antipolar or monoclinic (within 2 meV)"}, "changes": {"from": "HfO2 with Ti on 6.25% of the cation sites, stress-free", "the monoclinic (P2₁/c) phase's energy over that of the polar phase in the film's named orientation, in meV per formula unit": {"r²SCAN+rVV10": 77.9, "r²SCAN": 72.4, "PBEsol": 85.3, "LDA": 98.3, "HSE06": 63.8, "methods_agree_on_the_sign": "yes"}, "the antipolar orthorhombic (Pbca) phase's energy over that of the polar phase in the film's named orientation, in meV per formula unit": {"r²SCAN+rVV10": 0.9, "r²SCAN": 1.3, "PBEsol": 0.8, "LDA": 0.6, "HSE06": -0.7, "methods_agree_on_the_sign": "too close to tell"}, "the tetragonal (P4₂/nmc) phase's energy over that of the polar phase in the film's named orientation, in meV per formula unit": {"r²SCAN+rVV10": -3.8, "r²SCAN": -5.6, "PBEsol": -5.0, "LDA": -3.0, "HSE06": -6.5, "methods_agree_on_the_sign": "yes"}, "the polar phase's gap, in eV": {"r²SCAN+rVV10": 0.0, "r²SCAN": 0.0, "PBEsol": 0.01, "LDA": 0.01, "HSE06": 0.0, "methods_agree_on_the_sign": "too close to tell"}, "the polar phase's last filled and first empty levels, in eV": {"HSE06": [0.0, 0.0]}}, "phases": {"polar orthorhombic (Pca2₁)": {"search": "PET-MAD relaxed 17 starts, of which 17 kept this phase, and r²SCAN+rVV10 refined 1.", "r²SCAN+rVV10": {"a_b_c_A": [5.224, 4.996, 5.027], "volume_per_cation_site_A3": 32.8, "by_element": {"Ti": {"coordination": 6.0, "bond_A": 2.022, "bader_charge_e": 2.36}, "Hf": {"coordination": 6.8, "bond_A": 2.129, "bader_charge_e": 2.73}, "O": {"coordination": 3.4, "bond_A": 2.12, "bader_charge_e": -1.35}}, "mean_anion_shifts_from_fluorite_A": {"tetragonal_along_a": 0.356, "polar_along_c": 0.284, "antipolar_along_c": 0.285}, "mean_stress_in_the_plane_GPa": -0.2, "rms_shift_from_the_pure_phase_A": 0.05}, "r²SCAN": {"a_b_c_A": [5.244, 5.009, 5.043]}, "PBEsol": {"a_b_c_A": [5.221, 4.996, 5.025]}, "LDA": {"a_b_c_A": [5.172, 4.956, 4.979]}, "gap_eV": {"r²SCAN+rVV10": 3.38, "r²SCAN": 3.38, "PBEsol": 3.01, "LDA": 3.03, "HSE06": 4.68}}, "monoclinic (P2₁/c)": {"search": "PET-MAD relaxed 18 starts, of which 18 kept this phase, and r²SCAN+rVV10 refined 2.", "r²SCAN+rVV10": {"a_b_c_A": [5.03, 5.145, 5.378], "angles_deg": [84.7, 88.2, 90.5], "volume_per_cation_site_A3": 34.63, "by_element": {"Ti": {"coordination": 5.3, "bond_A": 1.963, "bader_charge_e": 2.37}, "Hf": {"coordination": 6.2, "bond_A": 2.111, "bader_charge_e": 2.73}, "O": {"coordination": 3.1, "bond_A": 2.103, "bader_charge_e": -1.35}}, "mean_stress_in_the_plane_GPa": 2.4}, "r²SCAN": {"a_b_c_A": [5.043, 5.157, 5.398], "angles_deg": [84.7, 88.3, 90.6]}, "PBEsol": {"a_b_c_A": [5.033, 5.144, 5.377], "angles_deg": [84.7, 88.2, 90.5]}, "LDA": {"a_b_c_A": [4.994, 5.103, 5.323], "angles_deg": [84.8, 88.2, 90.4]}, "gap_eV": {"r²SCAN+rVV10": 3.67, "r²SCAN": 3.66, "PBEsol": 3.25, "LDA": 3.25, "HSE06": 4.97}, "last_filled_and_first_empty_levels'_shifts_from_the_polar_phase_eV": {"HSE06": [-0.15, 0.14]}}, "antipolar orthorhombic (Pbca)": {"search": "PET-MAD relaxed 19 starts, of which 19 kept this phase, and r²SCAN+rVV10 refined 2.", "r²SCAN+rVV10": {"a_b_c_A": [5.212, 4.981, 5.035], "angles_deg": [90.1, 90.1, 90.3], "volume_per_cation_site_A3": 32.68, "by_element": {"Ti": {"coordination": 6.4, "bond_A": 2.045, "bader_charge_e": 2.36}, "Hf": {"coordination": 6.9, "bond_A": 2.134, "bader_charge_e": 2.73}, "O": {"coordination": 3.4, "bond_A": 2.125, "bader_charge_e": -1.35}}, "mean_stress_in_the_plane_GPa": 1.3}, "r²SCAN": {"a_b_c_A": [5.226, 4.995, 5.051], "angles_deg": [90.1, 90.1, 90.4]}, "PBEsol": {"a_b_c_A": [5.21, 4.98, 5.033], "angles_deg": [90.2, 90.0, 90.3]}, "LDA": {"a_b_c_A": [5.166, 4.939, 4.987], "angles_deg": [90.2, 90.0, 90.3]}, "gap_eV": {"r²SCAN+rVV10": 3.4, "r²SCAN": 3.36, "PBEsol": 3.02, "LDA": 3.06, "HSE06": 4.68}, "last_filled_and_first_empty_levels'_shifts_from_the_polar_phase_eV": {"HSE06": [-0.11, -0.11]}}, "tetragonal (P4₂/nmc)": {"search": "PET-MAD relaxed 27 starts, of which 27 kept this phase, and r²SCAN+rVV10 refined 4.", "r²SCAN+rVV10": {"a_b_c_A": [5.056, 5.048, 5.198], "angles_deg": [87.6, 90.0, 91.4], "volume_per_cation_site_A3": 33.13, "by_element": {"Ti": {"coordination": 4.4, "bond_A": 1.893, "bader_charge_e": 2.34}, "Hf": {"coordination": 6.4, "bond_A": 2.126, "bader_charge_e": 2.74}, "O": {"coordination": 3.2, "bond_A": 2.11, "bader_charge_e": -1.36}}, "mean_stress_in_the_plane_GPa": 0.4, "rms_shift_from_the_pure_phase_A": 0.21, "share_of_Hf_and_Zr_with_eight_bonds_of_those_that_vacancies_allow": 0.7}, "r²SCAN": {"a_b_c_A": [5.062, 5.068, 5.235], "angles_deg": [87.3, 89.9, 91.4]}, "PBEsol": {"a_b_c_A": [5.075, 5.045, 5.204], "angles_deg": [87.5, 89.7, 91.1]}, "LDA": {"a_b_c_A": [5.015, 5.001, 5.127], "angles_deg": [87.9, 90.1, 91.3]}, "gap_eV": {"r²SCAN+rVV10": 3.9, "r²SCAN": 3.87, "PBEsol": 3.44, "LDA": 3.46, "HSE06": 5.21}, "last_filled_and_first_empty_levels'_shifts_from_the_polar_phase_eV": {"HSE06": [-0.15, 0.37]}}, "non-polar orthorhombic (Pbcn)": {"search": "PET-MAD relaxed 2 starts, of which 0 kept this phase, and r²SCAN+rVV10 refined 1.", "not_found": "In r²SCAN+rVV10 it relaxed to a structure nearer to the monoclinic phase. It ended 0.18 Å rms from the pure monoclinic phase, with 0 atoms over 0.7 Å from its sites, and 37% of the way to the Pbcn phase. That end lies at +25.8 meV per formula unit from the polar phase."}, "best-oriented polar": {"search": "PET-MAD relaxed 21 starts, of which 21 kept this phase, and r²SCAN+rVV10 refined 2.", "r²SCAN+rVV10": {"a_b_c_A": [5.224, 4.996, 5.027], "volume_per_cation_site_A3": 32.8, "by_element": {"Ti": {"coordination": 6.0, "bond_A": 2.022, "bader_charge_e": 2.36}, "Hf": {"coordination": 6.8, "bond_A": 2.129, "bader_charge_e": 2.73}, "O": {"coordination": 3.4, "bond_A": 2.12, "bader_charge_e": -1.35}}, "mean_stress_in_the_plane_GPa": -0.2}, "r²SCAN": {"a_b_c_A": [5.244, 5.009, 5.043]}, "PBEsol": {"a_b_c_A": [5.221, 4.996, 5.025]}, "LDA": {"a_b_c_A": [5.172, 4.955, 4.979]}, "gap_eV": {"r²SCAN+rVV10": 3.38, "r²SCAN": 3.38, "PBEsol": 3.01, "LDA": 3.03, "HSE06": 4.68}, "last_filled_and_first_empty_levels'_shifts_from_the_polar_phase_eV": {"HSE06": [0.0, 0.0]}}}, "r²SCAN+rVV10_structure_of_the_polar_phase": {"cell_A": [[10.449, -0.004, -0.006], [0.005, 9.993, -0.006], [0.005, -0.004, 10.054]], "fractional_positions": {"Ti": "0.0199 0.0042 0.0010; 0.2303 0.5039 0.2526", "Hf": "0.0167 0.0092 0.4999; 0.9851 0.2391 0.2472; 0.9834 0.2400 0.7515; 0.0187 0.5096 0.0029; 0.0161 0.5082 0.4983; 0.9864 0.7418 0.2507; 0.9842 0.7423 0.7497; 0.2330 0.0102 0.2483; 0.2321 0.0077 0.7528; 0.2636 0.2423 0.0004; 0.2659 0.2417 0.5001; 0.2327 0.5096 0.7489; 0.2670 0.7404 0.0022; 0.2649 0.7386 0.4962; 0.5152 0.0104 0.0009; 0.5153 0.0085 0.4998; 0.4850 0.2440 0.2522; 0.4831 0.2423 0.7499; 0.5161 0.5100 0.9992; 0.5157 0.5090 0.4990; 0.4826 0.7395 0.2489; 0.4824 0.7418 0.7486; 0.7346 0.0086 0.2485; 0.7336 0.0104 0.7499; 0.7683 0.2400 0.9985; 0.7670 0.2414 0.4993; 0.7351 0.5087 0.2495; 0.7342 0.5102 0.7512; 0.7662 0.7446 0.0021; 0.7659 0.7416 0.4999", "O": "0.1335 0.1467 0.1260; 0.1174 0.1459 0.3760; 0.1333 0.1457 0.6275; 0.1115 0.1405 0.8804; 0.0697 0.4129 0.1852; 0.1864 0.4130 0.4257; 0.0665 0.4102 0.6787; 0.1830 0.4103 0.9283; 0.1396 0.6397 0.1305; 0.1170 0.6436 0.3750; 0.1315 0.6466 0.6256; 0.1165 0.6483 0.8781; 0.0647 0.9121 0.1740; 0.1823 0.9093 0.4270; 0.0655 0.9114 0.6804; 0.1808 0.9139 0.9371; 0.3832 0.1123 0.1262; 0.3664 0.1044 0.3751; 0.3821 0.1047 0.6258; 0.3643 0.1070 0.8762; 0.3125 0.3518 0.1868; 0.4359 0.3364 0.4351; 0.3156 0.3404 0.6811; 0.4332 0.3397 0.9335; 0.3851 0.6075 0.1225; 0.3624 0.6000 0.3686; 0.3815 0.6049 0.6219; 0.3667 0.6052 0.8732; 0.3169 0.8423 0.1804; 0.4335 0.8363 0.4320; 0.3136 0.8388 0.6810; 0.4320 0.8417 0.9296; 0.6348 0.1461 0.1250; 0.6171 0.1455 0.3742; 0.6321 0.1465 0.6244; 0.6154 0.1459 0.8750; 0.5662 0.4121 0.1820; 0.6845 0.4112 0.4308; 0.5655 0.4129 0.6826; 0.6854 0.4120 0.9318; 0.6352 0.6455 0.1246; 0.6164 0.6451 0.3744; 0.6325 0.6458 0.6245; 0.6166 0.6476 0.8750; 0.5650 0.9114 0.1810; 0.6843 0.9120 0.4320; 0.5650 0.9117 0.6813; 0.6838 0.9129 0.9327; 0.8885 0.1004 0.1189; 0.8680 0.1046 0.3722; 0.8824 0.1049 0.6233; 0.8659 0.1071 0.8728; 0.8183 0.3381 0.1807; 0.9350 0.3383 0.4304; 0.8158 0.3397 0.6814; 0.9346 0.3426 0.9311; 0.8860 0.6063 0.1259; 0.8670 0.6050 0.3752; 0.8832 0.6052 0.6254; 0.8677 0.6118 0.8767; 0.8151 0.8369 0.1852; 0.9347 0.8390 0.4319; 0.8157 0.8392 0.6835; 0.9374 0.8526 0.9360"}}, "notes_on_the_results": {"doubts": ["The cell that is listed as the monoclinic phase is strongly distorted, and lies 25% of the way to the polar phase."]}, "run_times": ["one phase's search with PET-MAD, and its r²SCAN+rVV10 relaxations in our DFT code, 5 runs (96 atoms): 180 to 421 s each on 4 vCPUs (AMD EPYC).", "one phase's search with PET-MAD, and its r²SCAN+rVV10 relaxations in our DFT code, 5 runs (96 atoms): 135 to 474 s each on 8 vCPUs (AMD EPYC).", "tighter r²SCAN+rVV10 relaxations of the phases in our DFT code, 6 runs (96 atoms): 79 to 382 s each on 8 vCPUs (AMD EPYC, Intel Xeon).", "one phase's r²SCAN+rVV10 relaxations in our DFT code as a clamped film, with starts and steps from PET-MAD, 6 runs (96 atoms): 191 to 789 s each on 8 vCPUs (AMD EPYC, Intel Xeon).", "r²SCAN+rVV10 single points in our DFT code, with a search for lower electronic states and Bader charges (96 atoms): 3,283 s on 8 vCPUs (Intel Xeon).", "the phases, bands and saddle relaxed again in r²SCAN, in our DFT code, with steps from PET-MAD (96 atoms): 2,233 s on 8 vCPUs (Intel Xeon).", "tighter r²SCAN relaxations of the phases in our DFT code (96 atoms): 1,000 s on 8 vCPUs (Intel Xeon).", "r²SCAN single points in our DFT code, with a search for lower electronic states (96 atoms): 1,646 s on 8 vCPUs (Intel Xeon).", "the phases, bands and saddle relaxed again in PBEsol, in our DFT code, with steps from PET-MAD (96 atoms): 4,214 s on 8 vCPUs (Intel Xeon).", "tighter PBEsol relaxations of the phases in our DFT code (96 atoms): 495 s on 8 vCPUs (AMD EPYC).", "PBEsol single points in our DFT code, with a search for lower electronic states (96 atoms): 252 s on 8 vCPUs (AMD EPYC).", "the phases, bands and saddle relaxed again in LDA, in our DFT code, with steps from PET-MAD (96 atoms): 1,776 s on 8 vCPUs (Intel Xeon).", "tighter LDA relaxations of the phases in our DFT code (96 atoms): 762 s on 8 vCPUs (Intel Xeon).", "LDA single points in our DFT code, with a search for lower electronic states (96 atoms): 235 s on 8 vCPUs (AMD EPYC).", "HSE06 single points in our DFT code, with a search for lower electronic states (96 atoms): 7,601 s on 16 vCPUs (Intel Xeon).", "HSE06 single points in our DFT code, with a search for lower electronic states (96 atoms): 85 s on one H100."]}